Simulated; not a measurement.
{"formula": "MoPdPt6", "space_group": "P4/mmm", "property": "optical response and colour of a metal", "method": {"name": "r²SCAN", "program": "dft", "known_error": "In our tests on 21 metals, its reflectance near 633 nm missed the measured one by 4 percentage points in the median, but by 19 to 28 in copper, TiN and AuAl₂, and in an earlier test by 38 in VN."}, "notes": ["The spectrum is that of independent particles, without local fields or spin–orbit coupling. The free electrons' damping isn't calculated, but taken as 0.1 eV. The transitions between bands are smeared by 0.1 eV, and their lifetimes, which would smooth peaks and dips, are left out.", "A reflectance is a flat surface's at normal incidence, and the colour is that of its mirror reflection in daylight. They and ε are means over polarisations. The film is free-standing and has that mean ε, and the sunlight is AM1.5G. The sphere is far smaller than the wavelength, and a value for a range is a mean over photon energy.", "The lowest plasmon is taken as the first energy at which ε₁ rises through zero with an ε₂ under 2, or under 5 if that zero is sharp."], "structure": {"cell": {"a": 3.932, "c": 7.851}, "sites": [["Mo", "1a", 0, 0, 0], ["Pd", "1b", 0, 0, 0.5], ["Pt", "1c", 0.5, 0.5, 0], ["Pt", "1d", 0.5, 0.5, 0.5], ["Pt", "4i", 0, 0.5, 0.2424]], "relaxed_in": "r²SCAN", "starting_structure": "a calculated one from the Alexandria database"}, "values": {"unscreened_plasma_energy_of_free_electrons_eV": 4.48, "least_unscreened_plasma_energy_over_polarisations_eV": 2.69, "polarisation_of_plasmon_and_onset": "across c", "lowest_plasmon_eV": null, "interband_onset_eV": null, "reflectance_percent": {"450 nm": 70, "550 nm": 72, "633 nm": 74, "650 nm": 74}, "permittivity_at_633_nm": {"ε1": -21, "ε2": 36}, "interband_ε2": {"0.5 eV": 119, "0.75 eV": 84, "1 eV": 82, "1.25 eV": 108, "1.5 eV": 65, "2 eV": 35, "3 eV": 17, "5 eV": 5.5}, "plasmonic_quality_−ε1/ε2_at_633_nm": 0.59, "colour_CIELAB": {"L*": 88, "a*": 1, "b*": 2, "C*": 2}, "sunlight_absorbed_by_an_opaque_piece_percent": 25, "daylight_through_a_10_nm_film_percent": 11, "width_of_hyperbolic_range_eV": 0.0, "absorption_of_a_small_sphere_in_water_um2_per_um3": {"400 to 700 nm": 8.6, "700 to 1350 nm": 1.8}, "mean_interband_ε2_from_800_to_2500_nm": 90}, "ground_state": {"method": "r²SCAN", "program": "dft", "energy_above_hull_meV_per_atom": 0, "magnetic_order": "none"}, "notes_on_the_results": {"notes": ["The free electrons' plasma energy is 4.48 eV (5.1 across c and 2.7 along c). The plasmon is given for light polarised across c, where the crystal conducts best. That polarisation's ε₁ first rises through zero at 1.04 eV, but with an ε₂ of 84 that is too damped to count as a plasmon. That polarisation has no plasmon up to 24 eV.", "Up to 8 eV, the mean ε₂ of the transitions between bands has a local peak of 114 at 1.2 eV. For light polarised across c, the ε₂ of the transitions between bands is already over 1 at 0.3 eV, the lowest energy that is looked at, so no onset is given.", "The absorption of a small sphere of it in water has no strong, clear peak between 0.5 and 5 eV, but rises to 93 μm² per μm³ by 5 eV. The sphere's plasmon needs ε₁ near −3.5 and a small ε₂.", "From 0.3 eV, the lowest energy that is looked at, to 1.03 eV, ε₁ is negative for one polarisation and positive for another, and that is the widest of several such stretches. But to count as hyperbolic it has to be larger in size than ε₂ in both, and no such range is 0.05 eV wide. Within that stretch it comes nearest at 0.52 eV, where ε is −74 + 142i across c and 60 + 98i along c."]}, "run_times": {"this_property": ["r²SCAN single point with independent-particle optics (8 atoms, 486 k-points, 149 bands, k·p interpolation between the k-points): 96 s on 4 vCPUs (AMD EPYC)."]}}